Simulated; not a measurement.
{"formula": "KSrCrBr6", "space_group": "P-31c", "property": "orbital make-up of the electronic states", "method": {"name": "r²SCAN+U+rVV10 (U = 1 eV on Cr), with Löwdin's projections of the states", "program": "our DFT code", "known_error": "In our tests on eleven compounds of Cr to Ni, VASP's U, which acts on other orbitals than our DFT code's, gave the d states 1 to 9 points more of the valence edge, in one made the lowest empty state another band's, and moved the d states' centre up by up to 0.4 eV and the anion's p down by up to 0.6 in the five where those were compared, while another choice of orbitals often changes a share by 10 to 60% of itself."}, "notes": ["Our DFT code projects the states on free atoms' orbitals, made orthogonal by Löwdin's method, and our own script averages over energy, so counts and shares are approximate.", "A shell's centre is the mean energy of the middle 80% of its filled states, over all its element's atoms, and its marks are the means around their 10% and 90% points. Its count includes its share of the bonds, so a formally empty shell has one too.", "Energies are from the valence-band top, and states are counted down to −17 eV. A shell may have gaps between its marks, so its centre is a mean and needn't be a level. Weight in a distant band can pull a mark far out, and the centre too.", "The U lowers the filled states of the shell that it acts on and raises the empty ones, so these figures depend on its size.", "The shares of the highest filled and the lowest empty state are means over any states that are degenerate with them. Those within 0.3 eV can differ, since a flatter band nearby can outweigh that state.", "The rest of the states lies in shells that aren't named, such as most elements' outer s, or in no orbital, as between the atoms. Most metals' empty p shells aren't projected on, so their neighbours' counts and shares take in part of that weight.", "The empty d shell of Sr is projected on for the shares, and not for the counts.", "The d shell of Sr is wide enough to take in part of the neighbours' states, so its weight in the filled states can be too high.", "These states are calculated without spin–orbit coupling, which would split Br 4p.", "The remaining notes are on the crystal's structure and ground state.", "In our tests on five chlorides and bromides, the gap in r²SCAN with a U was up to 1.5 eV too narrow.", "r²SCAN+U+rVV10 can choose the wrong magnetic order, or give one to a crystal that really has none."], "caution": "The crystal's structure or ground state is in some doubt; see the notes after the results.", "values": {"filled_shells": {"K 3p": {"electrons_per_atom": 6.0, "centre_eV": -11.87, "lower_mark_eV": -11.9, "upper_mark_eV": -11.8}, "Cr 3d": {"electrons_per_atom": 4.5, "centre_eV": -1.98, "lower_mark_eV": -3.3, "upper_mark_eV": -0.5}, "Br 4p": {"electrons_per_atom": 5.6, "centre_eV": -1.29, "lower_mark_eV": -2.7, "upper_mark_eV": -0.2}}, "shares_within_0.3_eV_of_the_valence_band_top_percent": {"Br 4p": 94, "Cr 3d": 4, "Sr 4d": 1, "the rest": 1}, "shares_within_0.3_eV_of_the_conduction_band_bottom_percent": {"Cr 3d": 57, "Br 4p": 37, "Sr 4d": 1, "the rest": 5}, "shares_of_the_highest_filled_state_percent": {"Br 4p": 96, "Cr 3d": 3, "Sr 4d": 1, "the rest": 1}, "shares_of_the_lowest_empty_state_percent": {"Cr 3d": 57, "Br 4p": 34, "Sr 4d": 2, "the rest": 7}, "other_spins_edge_below_the_valence_band_top_eV": 0.03, "other_spins_edge_above_the_conduction_band_bottom_eV": 1.54, "top_and_bottom_have_opposite_spins": false}, "structure": {"cell": {"a": 7.347, "c": 12.895}, "sites": [["K", "2b", 0, 0, 0], ["Sr", "2c", "1/3", "2/3", 0.25], ["Cr", "2d", "2/3", "1/3", 0.25], ["Br", "12i", 0.0515, 0.3922, 0.6341]], "relaxed_in": "r²SCAN+U+rVV10 (U = 1 eV on Cr)", "starting_structure": "a calculated one from the Alexandria database"}, "ground_state": {"method": "r²SCAN+U+rVV10", "program": "our DFT code", "energy_above_hull_meV_per_atom": 62, "magnetic_order": "ferromagnetic", "kind_of_order_is_decided_in_this_method": false}, "notes_on_the_results": {"notes": ["The highest energy at which K 3p holds most of the states is −11.84 eV, and the next band begins 8.25 eV above that.", "The remaining notes are on the crystal's structure and ground state.", "The magnetic order is undecided, since the lowest states are too close to rank with confidence. The spins lie 7.3 Å or more apart and hardly couple, so they would be paramagnetic at all but the lowest temperatures."]}, "run_times": {"this_property": ["Our DFT code, r²SCAN+U+rVV10 single point with density of states, 2 runs (18 atoms, 48 k-points, 405-point k-mesh for the density of states, spin-polarised): 43 to 89 s each on 16 vCPUs.", "Of these, the runs added for the analysis of the shells (methods run: r²SCAN+U+rVV10) used 24 vCPU-minutes.", "Of these, the runs added for the analysis of the band edges (methods run: r²SCAN+U+rVV10) used 11 vCPU-minutes.", "A calculation may also rest on runs that weren't added for it."]}}